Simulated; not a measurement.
{"formula": "CrPd2Pt", "space_group": "P4/mmm", "property": "relaxed structure and formation energy", "method": {"name": "r²SCAN", "program": "dft", "known_error": "On magnetic metals in our tests, it missed measured formation enthalpies by 0.08 eV per atom and volumes by 2% on average. Its competing phases and elements may have used any of our builds. Put on one zero, their energies agreed within 0.13 meV per atom in nine of ten, but about one magnetic run in fifty ended in another state."}, "notes": ["A learned potential took the relaxation's first steps, and DFT finished it. No distortion of lower symmetry was looked for, except any that an order of spins or orbitals brings, so the crystal may be unstable against one.", "The values with spin–orbit coupling rest on a further run, with no atom moved and the spins started along c. All the others leave it out.", "The hull is built from a list of measured and predicted phases of these elements, in the same method. Most of those were relaxed by a learned potential and then loosely by DFT, which in a few left the potential's cell as it was.", "In our tests the cohesive energies of 22 transition metals missed by 0.4 eV per atom on average, and a compound carries its elements' errors in proportion.", "The states at the Fermi level are averaged over about 0.1 eV.", "The formation energy is relative to antiferromagnetic bcc Cr, fcc Pd (ferromagnetic in r²SCAN, unlike the real metal; the moments lower that metal by about 10 meV per Pd atom) and fcc Pt.", "Our list of phases has no other structure of this formula, so none was compared.", "r²SCAN puts the magnetic metals Cr, Fe and Co too low in energy beside many of their compounds, so one that has been made can seem unstable, most of all where that element is among its competing phases. In our tests, the formation energies of CoSb, Co₂P, Zr₂Co, HfCo₂, FeGe, FeSi and Cr₃Si lay about 0.1 to 0.2 eV per atom above measured ones, but those of Pt's alloys with Cr or Fe (CrPt₃, FePt, FePt₃ and Fe₃Pt) lay about as far below.", "r²SCAN can give a metal moments that are too large, or that the real one lacks, and can choose the wrong order."], "values": {"formation_energy_eV_per_atom": -0.229, "energy_above_hull_meV_per_atom": 12, "cohesive_energy_eV_per_atom": 4.57, "band_gap_eV": 0.0, "states_at_fermi_level_per_eV_per_atom": 1.22, "unenhanced_sommerfeld_coefficient_mJ_per_K2_per_mol_of_atoms": 2.87, "density_g_per_cm3": 12.91, "volume_Å3_per_atom": 14.79, "magnetic_order": "antiferromagnetic", "kind_of_order_is_decided_in_this_method": true, "net_moment_μB_per_formula_unit": 0.0, "formation_energy_with_spin_orbit_eV_per_atom": -0.224, "band_gap_with_spin_orbit_eV": 0.0, "states_at_fermi_level_with_spin_orbit_per_eV_per_atom": 1.16, "dimensions_of_bonding": 3, "is_polar": false, "nearest_neighbours_Å": {"Cr–Pd": 2.75, "Pd–Pt": 2.75}, "neighbours": {"Cr": "8 Pd at 2.75 Å and 4 Pt at 2.76 Å [cuboctahedron]", "Pd": "4 Cr at 2.75 Å, 4 Pt at 2.75 Å and 4 Pd at 2.76 Å [cuboctahedron]", "Pt": "8 Pd at 2.75 Å and 4 Cr at 2.76 Å [cuboctahedron]"}, "shortest_distances_of_other_pairs_Å": {"Cr–Cr": 3.89, "Pt–Pt": 3.89}, "lowest_mixture_of_other_formulas": [{"formula": "CrPd8", "space_group": "I4/mmm", "share_of_atoms": 0.562, "formation_energy_eV_per_atom": -0.078, "structure_is_from": "OQMD"}, {"formula": "CrPt", "space_group": "P4/mmm", "share_of_atoms": 0.25, "formation_energy_eV_per_atom": -0.477, "structure_is_from": "the Materials Project"}, {"formula": "CrPt2", "space_group": "I4/mmm", "share_of_atoms": 0.188, "formation_energy_eV_per_atom": -0.413, "structure_is_from": "our own calculations"}], "energy_above_that_mixture_meV_per_atom": 12}, "structure": {"cell": {"a": 3.898, "c": 3.894}, "sites": [["Cr", "1a", 0, 0, 0], ["Pd", "2e", 0, 0.5, 0.5], ["Pt", "1c", 0.5, 0.5, 0]], "relaxed_in": "r²SCAN", "before_relaxation": {"source": "a calculated one from the Alexandria database", "space_group": "P4/mmm", "cell": {"a": 3.899, "c": 3.91}, "sites": [["Cr", "1a", 0, 0, 0], ["Pd", "2e", 0, 0.5, 0.5], ["Pt", "1c", 0.5, 0.5, 0]]}}, "run_times": {"relaxation_and_ground_state": ["The learned potential PET-OMat, first guess at the structure, which DFT may not use (4 atoms): 10 s on 4 vCPUs (AMD EPYC).", "r²SCAN single point, 11 runs (spin-polarised): from 5 s (4 atoms, 150 k-points) to 25 s (8 atoms, 9×9×9 k-mesh) on 4 vCPUs (AMD EPYC), summing to 2.0 min.", "r²SCAN relaxation (4 atoms, 600 k-points, spin-polarised, 5 steps): 14 s on 4 vCPUs (AMD EPYC).", "r²SCAN relaxation, 2 runs (spin-polarised): 12 s (8 atoms, 9×9×9 k-mesh, 4 steps) and 15 s (4 atoms, 3,456 k-points, 5 steps) on 16 vCPUs (AMD EPYC).", "r²SCAN single point (8 atoms, 9×9×9 k-mesh, spin-polarised): 63 s on 16 vCPUs (AMD EPYC).", "r²SCAN relaxation (8 atoms, 9×9×9 k-mesh, spin-polarised, 7 steps): 4.9 min on 16 vCPUs (AMD EPYC).", "r²SCAN single point with band energies (8 atoms, 9×9×9 k-mesh, bands at 163 k-points, spin-polarised): 21 s on 16 vCPUs (AMD EPYC).", "r²SCAN single point with density of states (8 atoms, 6×6×6 k-mesh, 12×12×12 k-mesh for the density of states, spin-polarised): 15 s on 16 vCPUs (AMD EPYC).", "r²SCAN+SOC single point with density of states (8 atoms, 6×6×6 k-mesh, 12×12×12 k-mesh for the density of states): 33 s on 16 vCPUs (AMD EPYC).", "Together these used 2.2 vCPU-hours."]}}